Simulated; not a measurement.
{"formula": "BaYCoMnO5", "space_group": "Cm", "property": "orbital make-up of the electronic states", "method": {"name": "r²SCAN+U (U = 2.3 eV on Co and 1.7 eV on Mn), with Löwdin's projections of the states", "program": "our DFT code", "known_error": "In our tests on eleven compounds of Cr to Ni, VASP's U, which acts on other orbitals than our DFT code's, gave the d states 1 to 9 points more of the valence edge, in one made the lowest empty state another band's, and moved the d states' centre up by up to 0.4 eV and the anion's p down by up to 0.6 in the five where those were compared, while another choice of orbitals often changes a share by 10 to 60% of itself."}, "notes": ["Our DFT code projects the states on free atoms' orbitals, made orthogonal by Löwdin's method, and our own script averages over energy, so counts and shares are approximate.", "A shell's centre is the mean energy of the middle 80% of its filled states, over all its element's atoms, and its marks are the means around their 10% and 90% points. Its count includes its share of the bonds, so a formally empty shell has one too.", "What a shell has below the lowest energy that is counted, as in the 2s bands of N, O and F, is left out, so its count can be short.", "Energies are from the Fermi level, and states are counted down to −12 eV, or −17 for Ba 5p. A shell may have gaps between its marks, so its centre is a mean and needn't be a level. Weight in a distant band can pull a mark far out, and the centre too.", "The U lowers the filled states of the shell that it acts on and raises the empty ones, so these figures depend on its size.", "Densities of states are of both spins, and are converged to about 5%, except beside narrow peaks and in dips. Those at the Fermi level are averaged over about 0.1 eV, so beside a steep edge they take in its tail.", "The rest of the states lies in shells that aren't named, such as most elements' outer s, or in no orbital, as between the atoms. Most metals' empty p shells aren't projected on, so their neighbours' counts and shares take in part of that weight.", "The empty d shell of Ba is projected on for the shares, and not for the counts.", "The d shells of Ba and Y are wide enough to take in part of the neighbours' states, so their weight in the filled states and at the Fermi level can be too high.", "These states are calculated without spin–orbit coupling, which would split Ba 5p.", "The remaining notes are on the crystal's structure and ground state.", "r²SCAN+U can choose the wrong magnetic order, or give one to a crystal that really has none.", "With a U, an order of the d orbitals can distort a crystal far more than it really does."], "caution": "The crystal's structure or ground state is in some doubt; see the notes after the results.", "structure": {"cell": {"a": 5.522, "b": 5.503, "c": 7.591, "beta": 90.04}, "sites": [["Ba", "2a", 0, 0, 0], ["Y", "2a", 0.004, 0, 0.5176], ["Co", "2a", 0.5017, 0, 0.7463], ["Mn", "2a", 0.5031, 0, 0.2763], ["O", "2a", 0.5051, 0, 0.0122], ["O", "4b", 0.2533, 0.25, 0.3235], ["O", "4b", 0.2548, 0.2496, 0.6945]], "relaxed_in": "r²SCAN+U (U = 2.3 eV on Co and 1.7 eV on Mn)", "starting_structure": "a calculated one from the Materials Project"}, "values": {"filled_shells": {"Ba 5p": {"electrons_per_atom": 5.9, "centre_eV": -12.13, "lower_mark_eV": -12.4, "upper_mark_eV": -11.0}, "Y 4d": {"electrons_per_atom": 1.2, "centre_eV": -4.27, "lower_mark_eV": -6.1, "upper_mark_eV": -2.2}, "Co 3d": {"electrons_per_atom": 7.1, "centre_eV": -3.54, "lower_mark_eV": -6.0, "upper_mark_eV": -0.9}, "Mn 3d": {"electrons_per_atom": 5.0, "centre_eV": -4.1, "lower_mark_eV": -6.1, "upper_mark_eV": -1.4}, "O 2p": {"electrons_per_atom": 5.1, "centre_eV": -3.63, "lower_mark_eV": -5.9, "upper_mark_eV": -1.6}}, "states_at_the_fermi_level_per_eV_per_atom": 0.11, "mean_states_per_eV_per_atom_in_ranges_from_the_fermi_level": {"−1.5 to 0 eV": 0.29, "−0.3 to 0 eV": 0.11, "0 to 0.3 eV": 0.088, "0 to 1.5 eV": 0.06}, "shares_at_the_fermi_level_percent": {"O 2p": 39, "Mn 3d": 38, "Co 3d": 12, "Y 4d": 1, "the rest": 10}, "states_at_the_fermi_level_per_eV_per_atom_of_its_element": {"Ba 5d": 0.003, "Y 4d": 0.009, "Co 3d": 0.12, "Mn 3d": 0.37, "O 2p": 0.078}}, "ground_state": {"method": "r²SCAN+U", "program": "our DFT code", "energy_above_hull_meV_per_atom": 39, "magnetic_order": "ferrimagnetic", "kind_of_order_is_decided_in_this_method": false}, "notes_on_the_results": {"notes": ["Within 1.5 eV of the Fermi level the density of states, per eV and atom and averaged over about 0.1 eV, is highest (0.71) at the lower end of that range. Within 1.5 eV of the Fermi level it is lowest (0.028) at the upper end of that range.", "The remaining notes are on the crystal's structure and ground state.", "The crystal's structure is within 0.1 Å of space group P4mm.", "The crystal's relaxation began in space group Pm with 18 atoms in the primitive cell, and ended within 0.03 Å of the higher symmetry of space group Cm.", "Another structure of this formula, one from the Materials Project in space group P4/nmm, lies 30 meV per atom below the crystal.", "The electrons with a U may settle in several states, and this is the lowest that a search found in this cell.", "The crystal comes out as a metal with its U, which suits insulators: a U favours moments, and an order of charges or orbitals that would open a gap can be missed."]}, "run_times": {"this_property": ["Our DFT code, r²SCAN+U single point with density of states, 2 runs (18 atoms, 225 k-points, 1,530-point k-mesh for the density of states, spin-polarised): 9.4 to 11 min each on 16 vCPUs (AMD EPYC).", "Of these, the runs added for the analysis of the shells (methods run: r²SCAN+U) used 3.1 vCPU-hours.", "Of these, the runs added for the analysis of the Fermi level (methods run: r²SCAN+U) used 2.5 vCPU-hours.", "A calculation may also rest on runs that weren't added for it."]}}